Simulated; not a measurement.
{"formula": "Al2SnSe4", "space_group": "Cccm", "property": "orbital make-up of the electronic states", "method": {"name": "r²SCAN+rVV10, with Löwdin's projections of the states", "program": "our DFT code", "known_error": "In our tests on 61 crystals, our DFT code and VASP agreed within 0.05 eV on a centre and 1 point on a share nine times in ten, but another choice of orbitals often changes a share by 10 to 60% of itself, and typically moves a centre by 0.1 eV, or by 0.3 for an early metal's d and 0.7 for a metal's p."}, "notes": ["Our DFT code projects the states on free atoms' orbitals, made orthogonal by Löwdin's method, and our own script averages over energy, so counts and shares are approximate.", "A shell's centre is the mean energy of the middle 80% of its filled states, over all its element's atoms, and its marks are the means around their 10% and 90% points. Its count includes its share of the bonds, so a formally empty shell has one too.", "Energies are from the valence-band top, and states are counted down to −17 eV. A shell may have gaps between its marks, so its centre is a mean and needn't be a level. Weight in a distant band can pull a mark far out, and the centre too.", "The shares of the highest filled and the lowest empty state are means over any states that are degenerate with them. Those within 0.3 eV can differ, since a flatter band nearby can outweigh that state.", "The rest of the states lies in shells that aren't named, such as most elements' outer s, or in no orbital, as between the atoms.", "These states are calculated without spin–orbit coupling, which would split Se 4p and Sn 5p.", "The remaining notes are on the crystal's structure and ground state.", "The gap in r²SCAN+rVV10 is typically 20 to 30% too narrow, by our tests."], "values": {"filled_shells": {"Al 3p": {"electrons_per_atom": 1.7, "centre_eV": null, "lower_mark_eV": null, "upper_mark_eV": -1.5}, "Sn 5s": {"electrons_per_atom": 1.9, "centre_eV": -5.38, "lower_mark_eV": -6.9, "upper_mark_eV": -0.6}, "Sn 5p": {"electrons_per_atom": 1.5, "centre_eV": null, "lower_mark_eV": null, "upper_mark_eV": -1.3}, "Se 4p": {"electrons_per_atom": 4.6, "centre_eV": -2.35, "lower_mark_eV": -5.2, "upper_mark_eV": -0.8}}, "shares_within_0.3_eV_of_the_valence_band_top_percent": {"Se 4p": 71, "Sn 5s": 23, "Al 3p": 2, "Sn 5p": 2, "the rest": 2}, "shares_within_0.3_eV_of_the_conduction_band_bottom_percent": {"Sn 5p": 70, "Se 4p": 8, "Al 3p": 7, "the rest": 15}, "shares_of_the_highest_filled_state_percent": {"Se 4p": 67, "Sn 5s": 31, "the rest": 2}, "shares_of_the_lowest_empty_state_percent": {"Sn 5p": 72, "Al 3p": 11, "the rest": 16}}, "structure": {"cell": {"a": 6.206, "b": 10.687, "c": 10.718}, "sites": [["Al", "8l", 0.0015, 0.2608, 0], ["Sn", "4a", 0, 0, 0.25], ["Se", "8k", 0.25, 0.25, 0.1713], ["Se", "8l", 0.2336, 0.9203, 0]], "relaxed_in": "r²SCAN+rVV10", "starting_structure": "a calculated one from the Alexandria database"}, "ground_state": {"method": "r²SCAN+rVV10", "program": "our DFT code", "energy_above_hull_meV_per_atom": 27, "magnetic_order": "none"}, "notes_on_the_results": {"notes": ["Part of Al 3p lies far down, among the s bands, which pull its lower mark down to −12.9 eV, and can pull its centre too, which comes out at −6.11 eV, so neither is given as a value.", "Part of Sn 5p lies far down, among the s bands, which pull its lower mark down to −10.2 eV, and can pull its centre too, which comes out at −3.27 eV, so neither is given as a value."]}, "run_times": {"this_property": ["Our DFT code, r²SCAN+rVV10 single point with density of states (14 atoms, 75 k-points, 726-point k-mesh for the density of states): 29 s on 16 vCPUs (AMD EPYC)."]}}